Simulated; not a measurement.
{"formula": "LaNi3In6", "space_group": "Pmmn", "property": "orbital make-up of the electronic states", "method": {"name": "r²SCAN, with Löwdin's projections of the states", "program": "our DFT code", "known_error": "In our tests on 61 crystals, our DFT code and VASP agreed within 0.05 eV on a centre and 1 point on a share nine times in ten, but another choice of orbitals often changes a share by 10 to 60% of itself, and typically moves a centre by 0.1 eV, or by 0.3 for an early metal's d and 0.7 for a metal's p."}, "notes": ["Our DFT code projects the states on free atoms' orbitals, made orthogonal by Löwdin's method, and our own script averages over energy, so counts and shares are approximate.", "A shell's centre is the mean energy of the middle 80% of its filled states, over all its element's atoms, and its marks are the means around their 10% and 90% points. Its count includes its share of the bonds, so a formally empty shell has one too.", "Energies are from the Fermi level, and states are counted down to −12 eV, or −17 for La 5d, In 5s and In 5p. A shell may have gaps between its marks, so its centre is a mean and needn't be a level. Weight in a distant band can pull a mark far out, and the centre too.", "Densities of states are of both spins, and are converged to about 5%, except beside narrow peaks and in dips. Those at the Fermi level are averaged over about 0.1 eV, so beside a steep edge they take in its tail.", "The rest of the states lies in shells that aren't named, such as most elements' outer s, or in no orbital, as between the atoms. Most metals' empty p shells aren't projected on, so their neighbours' counts and shares take in part of that weight.", "The d shell of La is wide enough to take in part of the neighbours' states, so its weight in the filled states and at the Fermi level can be too high.", "The f shell of La is empty in the free atom, so its count is mixed in from other states, and its weight in the filled states and at the Fermi level depends much on the projection.", "These states are calculated without spin–orbit coupling, which would split In 5p."], "structure": {"origin_choice": 2, "cell": {"a": 4.383, "b": 7.573, "c": 12.131}, "sites": [["La", "2a", 0.25, 0.25, 0.1784], ["Ni", "2b", 0.25, 0.75, 0.0362], ["Ni", "4e", 0.25, 0.5758, 0.4341], ["In", "2a", 0.25, 0.25, 0.489], ["In", "2b", 0.25, 0.75, 0.25], ["In", "4e", 0.25, 0.0521, 0.9173], ["In", "4e", 0.25, 0.5439, 0.6592]], "relaxed_in": "r²SCAN", "starting_structure": "a calculated one from the Materials Project"}, "values": {"filled_shells": {"La 5d": {"electrons_per_atom": 2.3, "centre_eV": -2.31, "lower_mark_eV": -6.2, "upper_mark_eV": -0.4}, "La 4f": {"electrons_per_atom": 0.2, "centre_eV": -1.35, "lower_mark_eV": -3.9, "upper_mark_eV": -0.2}, "Ni 3d": {"electrons_per_atom": 8.9, "centre_eV": -1.69, "lower_mark_eV": -2.8, "upper_mark_eV": -0.8}, "In 5s": {"electrons_per_atom": 1.1, "centre_eV": -5.69, "lower_mark_eV": -8.7, "upper_mark_eV": -2.2}, "In 5p": {"electrons_per_atom": 2.1, "centre_eV": -3.22, "lower_mark_eV": -7.4, "upper_mark_eV": -0.7}}, "states_at_the_fermi_level_per_eV_per_atom": 0.42, "mean_states_per_eV_per_atom_in_ranges_from_the_fermi_level": {"−1.5 to 0 eV": 0.94, "−0.3 to 0 eV": 0.49, "0 to 0.3 eV": 0.39, "0 to 1.5 eV": 0.36}, "shares_at_the_fermi_level_percent": {"In 5p": 35, "Ni 3d": 35, "La 5d": 15, "In 5s": 7, "La 4f": 2, "the rest": 5}, "states_at_the_fermi_level_per_eV_per_atom_of_its_element": {"La 5d": 0.64, "La 4f": 0.092, "Ni 3d": 0.48, "In 5s": 0.051, "In 5p": 0.25}}, "ground_state": {"method": "r²SCAN", "program": "our DFT code", "energy_above_hull_meV_per_atom": 13, "magnetic_order": "none"}, "notes_on_the_results": {"notes": ["Within 1.5 eV of the Fermi level the density of states, per eV and atom and averaged over about 0.1 eV, is highest (1.85) at the lower end of that range. Within 1.5 eV of the Fermi level it is lowest (0.20) at +0.70 eV."]}, "run_times": {"this_property": ["Our DFT code, r²SCAN single point with density of states (20 atoms, 120 k-points, 810-point k-mesh for the density of states): 62 s on 16 vCPUs (AMD EPYC)."]}}